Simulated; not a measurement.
{"formula": "Na2BaThF8", "space_group": "C2", "property": "relaxed structure and formation energy", "method": {"name": "r²SCAN", "program": "our DFT code", "known_error": "On oxides and halides in our tests, it missed measured formation enthalpies by 0.07 eV per atom and volumes by 1% on average. Its competing phases and elements may have used any of our builds. Put on one zero, their energies agreed within 0.13 meV per atom in nine of ten, but about one magnetic run in fifty ended in another state."}, "notes": ["The values with spin–orbit coupling rest on a further run, with no atom moved. All the others leave it out. In our tests on ThN and ThTe, the coupling raised the formation energy by 0.01 eV per atom in our DFT code, but by 0.06 and 0.03 in VASP.", "The hull is built from a list of measured and predicted phases of these elements, in the same method. Most of those were relaxed by a learned potential and then loosely by DFT, which in a few left the potential's cell as it was.", "In our tests the cohesive energies of Th to Cm missed by up to 1 eV per atom.", "A label such as Na1 counts that element's sites, in the structure's order.", "The formation energy is relative to bcc Na, bcc Ba, fcc Th and F₂ molecules.", "Our list of phases has no other structure of this formula, so none was compared.", "Thorium has no stable isotope, so this crystal is radioactive.", "The gap of a halide in r²SCAN is typically 25 to 35% too narrow, by our tests.", "With spin–orbit coupling a gap in r²SCAN is usually too narrow, so it needn't be nearer the real one than the gap without."], "caution": "Some of these results are doubtful; see the notes after them.", "structure": {"cell": {"a": 7.632, "b": 11.867, "c": 5.652, "beta": 130.31}, "sites": [["Na", "2a", 0, 0, 0], ["Na", "2b", 0, 0.1818, 0.5], ["Ba", "2a", 0, 0.4608, 0], ["Th", "2b", 0, 0.721, 0.5], ["F", "4c", 0.1272, 0.8686, 0.8481], ["F", "4c", 0.18, 0.2958, 0.4041], ["F", "4c", 0.2246, 0.576, 0.5157], ["F", "4c", 0.2315, 0.6306, -0.0135]], "relaxed_in": "r²SCAN", "before_relaxation": {"source": "a calculated one from the Alexandria database", "space_group": "C2", "cell": {"a": 8.255, "b": 11.98, "c": 5.857, "beta": 134.59}, "sites": [["Na", "2a", 0, 0, 0], ["Na", "2b", 0, 0.2437, 0.5], ["Ba", "2a", 0, 0.4965, 0], ["Th", "2b", 0, 0.7475, 0.5], ["F", "4c", 0.1539, 0.8977, 0.8657], ["F", "4c", 0.2041, 0.3246, 0.4218], ["F", "4c", 0.2124, 0.5976, 0.5516], ["F", "4c", 0.218, 0.669, 0.0086]]}}, "values": {"formation_energy_eV_per_atom": -3.91, "energy_above_hull_meV_per_atom": 13, "cohesive_energy_eV_per_atom": 5.34, "band_gap_eV": 7.59, "gap_is_direct": false, "least_direct_gap_eV": 7.66, "density_g_per_cm3": 4.83, "volume_Å3_per_atom": 16.26, "magnetic_order": "none", "formation_energy_with_spin_orbit_eV_per_atom": -3.911, "band_gap_with_spin_orbit_eV": 7.47, "least_direct_gap_with_spin_orbit_eV": 7.54, "dimensions_of_bonding": 3, "is_polar": true, "nearest_neighbours_Å": {"Na–F": 2.23, "Th–F": 2.31, "Ba–F": 2.61}, "neighbours": {"Na1": "6 F (2 at 2.28, 2 at 2.30 and 2 at 2.53 Å)", "Na2": "6 F (2 at 2.23, 2 at 2.30 and 2 at 2.50 Å)", "Ba": "8 F (2 at 2.61, 4 at 2.62 and 2 at 2.71 Å)", "Th": "8 F at 2.31 to 2.39 Å", "F1 and F2": "1 Na at 2.23 to 2.28 Å, 1 Th at 2.31 to 2.33 Å and 1 Ba at 2.62 Å", "F3 and F4": "2 Na at 2.30 to 2.53 Å, 1 Th at 2.36 to 2.39 Å and 1 Ba at 2.61 to 2.71 Å"}, "shortest_distances_of_other_pairs_Å": {"Na–Na": 3.56, "Na–Ba": 3.84, "Na–Th": 3.84}, "lowest_mixture_of_other_formulas": [{"formula": "Na2ThF6", "space_group": "P321", "share_of_atoms": 0.75, "formation_energy_eV_per_atom": -3.836, "structure_is_from": "the Materials Project"}, {"formula": "BaF2", "space_group": "Fm-3m", "share_of_atoms": 0.25, "formation_energy_eV_per_atom": -4.183, "structure_is_from": "the Materials Project"}], "energy_above_that_mixture_meV_per_atom": 13}, "notes_on_the_results": {"notes": ["DFT reaches this structure both by itself and after a learned potential has taken the relaxation's first steps. No distortion of lower symmetry was looked for, except any that an order of spins or orbitals brings, so the crystal may be unstable against one.", "The crystal's relaxation moved far from the starting structure.", "Through its 6 F, each Na shares edges with 2 Na, 2 Ba and 2 Th, and corners with 2 Ba and 2 Th. Through its 8 F, Ba shares edges with 4 Na and 4 Th, and corners with 4 Na. Through its 8 F, Th shares edges with 4 Na and 4 Ba, and corners with 4 Na.", "No moments survive from a start with parallel spins.", "The band gap is indirect, from the zone-boundary point k = (1, 0, −0.5) to Γ. The least direct gap lies at Γ. Here k is in the reciprocal axes of the conventional cell."]}, "run_times": {"relaxation_and_ground_state": ["The learned potential PET-MAD, first guess at the structure, which DFT may not use (12 atoms): 13 s on 4 vCPUs (Intel Xeon).", "Our DFT code, r²SCAN single point, 4 runs (12 atoms): from 8 s (36 k-points) to 29 s (48 k-points, spin-polarised) on 4 vCPUs, summing to 89 s.", "Our DFT code, r²SCAN relaxation, 4 runs (12 atoms): from 14 s (45 k-points, 2 steps) to 29 s (48 k-points, 9 steps) on 4 vCPUs, summing to 80 s.", "Our DFT code, r²SCAN single point with band energies (12 atoms, 45 k-points, bands at 107 k-points): 14 s on 16 vCPUs (AMD EPYC).", "Our DFT code, r²SCAN single point with band energies (12 atoms, 45 k-points, bands at 10 k-points): 12 s on 4 vCPUs (Intel Xeon).", "Our DFT code, r²SCAN+SOC single point with band energies, 2 runs (12 atoms, 36 k-points): 8 s (bands at 11 k-points) and 14 s (with a search for the band edges over many further k-points) on 16 vCPUs (AMD EPYC).", "Together these used 23 vCPU-minutes."]}}